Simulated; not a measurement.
{"formula": "Ba3Sr2Ca8", "space_group": "C2/m", "property": "magnetic ground state among collinear orders", "method": {"name": "r²SCAN", "program": "dft", "known_error": "On metals with no moment on V to Ni or in an f shell in our tests, it told rightly whether a magnet has a net moment or is an antiferromagnet in 4 of 7, gave moments to 7 of 18 that have no magnetic order, and made weak magnets' moments several times too large. Its competing phases and elements may have used any of our builds. Put on one zero, their energies agreed within 0.13 meV per atom in nine of ten, but about one magnetic run in fifty ended in another state."}, "notes": ["The moments are spins alone, and a site's is that within a sphere whose radius is about 0.4 of its atom's shortest bond.", "A label such as Ba2 counts that element's sites, in the structure's order."], "caution": "Some of these results are doubtful; see the notes after them.", "structure": {"cell": {"a": 15.378, "b": 13.381, "c": 7.021, "beta": 112.39}, "sites": [["Ba", "2a", 0, 0, 0], ["Ba", "4h", 0, 0.2477, 0.5], ["Sr", "4i", 0.2996, 0, 0.1651], ["Ca", "4i", 0.1649, 0, 0.5817], ["Ca", "4i", 0.4336, 0, 0.7345], ["Ca", "8j", 0.1782, 0.2588, 0.1839]], "relaxed_in": "r²SCAN", "starting_structure": "a calculated one from the Alexandria database"}, "values": {"magnetic_order": "antiferromagnetic", "kind_of_order_is_decided_in_this_method": true, "net_moment_μB_per_formula_unit": 0.0}, "ground_state": {"method": "r²SCAN", "program": "dft", "energy_above_hull_meV_per_atom": 92}, "notes_on_the_results": {"notes": ["By their coarse meshes of k-points, the list's energies can be several meV off.", "Spins are parallel out to 7.02 Å, and opposed in half of the Sr–Sr pairs at 7.06 Å and in none of the Ca2–Sr pairs at 7.24 Å. DFT often gives a metal weak moments that the real one lacks, so this one's may not be real.", "This is the lowest state found from seven collinear starts. The list's distances and energies, per magnetic atom, are from rougher runs with fewer k-points, on the structure to which parallel spins first relaxed. With the two compared states relaxed and with the full k-points, this state lies 7.6 meV per magnetic atom below parallel spins. The atoms that count as magnetic here are all of the Sr and 1/4 of the Ca.", "Parallel spins gain 9.0 meV per magnetic atom by a distortion that changes the crystal's symmetry, to which an opposed order led, and the comparison allows for that.", "In its magnetic order, a distortion strains the crystal by up to 0.3% and shifts atoms by up to 0.06 Å, which is averaged out in the structure that is given."]}}